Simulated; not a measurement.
{"formula": "Ca2Cd3O5", "space_group": "C2/m", "property": "refractive index and optical absorption", "method": {"name": "r²SCAN by independent particles, moved to HSE06's gap, without excitons, local fields, phonons or spin–orbit coupling", "program": "dft", "known_error": "In our tests on 54 crystals with direct gaps over 1.2 eV, it missed the refractive index measured below the gap by 3% on average, while Abbe numbers were about a quarter too high, and absorption near the edge was often only half the measured."}, "notes": ["The onsets share the error of HSE06's gap. In our tests on 31 oxides and halides of Zn, Cd, Ga, In, Ge, Sn or Sb, HSE06's gap was nearly always narrower than the measured one, by 0.55 eV on average.", "The remaining notes are on the crystal's structure and ground state.", "The gap of an oxide of Zn, Cd, In or tetravalent Sn in r²SCAN is often half the real one."], "caution": "Some of these results are doubtful; see the notes after them.", "structure": {"cell": {"a": 10.53, "b": 4.754, "c": 10.612, "beta": 90.05}, "sites": [["Ca", "4i", 0.0507, 0, 0.3499], ["Ca", "4i", 0.1503, 0, 0.0497], ["Cd", "4i", 0.2476, 0, 0.7487], ["Cd", "4i", 0.3492, 0, 0.4496], ["Cd", "4i", 0.4513, 0, 0.1507], ["O", "4i", 0.0491, 0, 0.8502], ["O", "4i", 0.1503, 0, 0.5501], ["O", "4i", 0.2522, 0, 0.2497], ["O", "4i", 0.3499, 0, 0.949], ["O", "4i", 0.4489, 0, 0.6492]], "relaxed_in": "r²SCAN", "starting_structure": "a calculated one from the Open Quantum Materials Database"}, "values": {"refractive_index_at_long_wavelengths": 2.07, "electronic_permittivity": 4.29, "refractive_index_at_589_nm": 2.15, "refractive_index_at_589_nm_by_polarisation": {"nearly perpendicular to the bc plane": 2.14, "along b": 2.15, "at 4° from c": 2.15}, "birefringence_at_long_wavelengths": 0.01, "birefringence_at_589_nm": 0.012, "abbe_number": null, "onset_of_direct_absorption_at_1_per_μm_eV": 3.23, "onset_above_band_gap_eV": 0.92, "onset_of_direct_absorption_at_10_per_μm_eV": 3.7, "direct_absorption_at_589_nm_per_μm": 0, "efficiency_of_an_ideal_solar_cell_0.5_μm_thick_by_direct_absorption_percent": 2.1}, "ground_state": {"method": "r²SCAN", "program": "dft", "energy_above_hull_meV_per_atom": 0, "magnetic_order": "none"}, "notes_on_the_results": {"notes": ["Every transition is moved up by 0.84 eV, which makes the least direct gap 2.75 eV, as in HSE06. The band gap in HSE06 is 2.31 eV, and without phonons nothing is absorbed between the two.", "The transition across r²SCAN's least direct gap, at Γ, is forbidden or nearly so: its Kane energy 2|p|²/m is under 0.01 eV. The first transition at that point whose mean Kane energy is 1 eV or more lies 0.41 eV higher.", "Direct absorption that is under 1 per μm, but can still matter in a thick piece, begins at the least direct gap of 2.75 eV.", "Some polarisation reaches 1 per μm at 3.18 eV, and at 3.33 eV all of them do, a spread of 0.16 eV. The first polarisation lies along b and the last at 29° from c, 90° apart.", "Up to 10 eV, the mean ε₂, smoothed by 0.1 eV, has a peak of 4.3 at 7.1 eV.", "The mean index rises by 0.0671 from 656 to 486 nm, for an Abbe number of 17.1, which doesn't count, since with phonons the crystal would absorb some of that light across its indirect gap.", "Sunlight (AM1.5G) offers 8.8 mA/cm² above the band gap of 2.31 eV, of which a film 500 nm thick on a mirror, with no reflection at its front, absorbs 1.2 by direct transitions. With only the radiative loss of a perfect absorber with that gap, a film's efficiency would be 2.1%. With so indirect a gap a real film also absorbs with a phonon's help, as silicon does, and could be far more efficient."]}, "run_times": {"this_property": ["HSE06 single point with band energies (20 atoms, 50 k-points, bands at 5 k-points): 44 s on 16 vCPUs (Intel Xeon).", "r²SCAN single point with independent-particle optics (20 atoms, 72 k-points, 36-point k-mesh for the optics, 189 bands, k·p interpolation between the k-points): 3.1 min on 4 vCPUs (Intel Xeon).", "r²SCAN single point with independent-particle optics (20 atoms, 72 k-points, 1 k-point for the optics, 49 empty bands): 60 s on 4 vCPUs (Intel Xeon).", "Together these used 28 vCPU-minutes."]}}